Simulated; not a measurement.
{"formula": "PuAl2Si2", "space_group": "Imma", "property": "plasma frequency and Fermi velocity", "method": {"name": "r²SCAN", "program": "The DFT code and BoltzTraP2 26.3.1", "known_error": "In our tests on 28 metals, its plasma frequencies missed the measured ones by 13% in the median and were mostly too high, most of all in the magnets Fe and FeSn, at 1.7 and 2.6 times the measured."}, "notes": ["BoltzTraP2 interpolated the bands from 4232 irreducible k-points. The sums over the Fermi surface are at 300 K, without spin–orbit coupling. The plasma frequency is Drude's, unscreened. All electrons are taken to have one mean free path λ, which isn't calculated. Correlations that make electrons heavier are left out.", "In reality an actinide's 5f bands are much changed by spin–orbit coupling and by correlation, which are left out, so these figures are only a rough guide wherever those bands reach the Fermi level.", "These are the figures of the magnetic order that is given, and can change much with that order.", "The remaining notes are on the crystal's structure and ground state.", "A partly filled 5f shell has several states in r²SCAN, and a calculation can end in one that is up to 0.1 eV per atom above the lowest, with another gap and another ranking of the magnetic orders. In our tests, r²SCAN's volumes for metals with moments on plutonium ran from 6% too small to 10% too large.", "The ground state's moments on plutonium are the spins alone, without the orbital moments that spin–orbit coupling brings. The real moments on plutonium, and their order, may be quite different, and in many such metals they vanish.", "DFT can miss strong correlation in the 5f bands of plutonium, so the real states at the Fermi level may be quite different.", "r²SCAN can give a metal moments that are too large, or that the real one lacks, and can choose the wrong order."], "caution": "The crystal's structure or ground state is in some doubt; see the notes after the results.", "values": {"plasma_frequency_eV": 1.63, "rms_fermi_velocity_1e5_m_per_s": 2.32, "resistivity_times_mean_free_path_1e-16_ohm_m2": 48.2, "lowest_plasma_frequency_eV": 0.67, "highest_plasma_frequency_eV": 2.28, "resistivity_times_mean_free_path_along_best_axis_1e-16_ohm_m2": 27.7, "resistivity_times_mean_free_path_along_worst_axis_1e-16_ohm_m2": 184}, "structure": {"cell": {"a": 4.198, "b": 6.036, "c": 13.36}, "sites": [["Pu", "4e", 0, 0.25, 0.3734], ["Al", "4a", 0, 0, 0], ["Al", "4e", 0, 0.25, 0.6012], ["Si", "8h", 0, 0.0494, 0.8026]], "relaxed_in": "r²SCAN", "starting_structure": "a guess, made by putting other elements into another crystal's structure, and relaxing or resizing it with learned potentials"}, "ground_state": {"method": "r²SCAN", "program": "dft", "energy_above_hull_meV_per_atom": 0, "magnetic_order": "antiferromagnetic"}, "notes_on_the_results": {"notes": ["The plasma frequency is 2.28 eV along a, 1.52 along b and 0.67 along c, with a root mean square of 1.63. On their own k-mesh, these sums have 0.32 states per eV and atom at the Fermi level.", "The resistivity times λ is 27.7 × 10⁻¹⁶ Ω m² along a, 48.4 along b and 184 along c, with a harmonic mean of 48.2.", "The remaining notes are on the crystal's structure and ground state.", "Spin–orbit coupling takes the ground state's density of states at the Fermi level from 0.37 to 0.55 per eV per atom. So large a change may come from a sharp peak, and is then unreliable."]}, "run_times": {"this_property": ["r²SCAN single point with band energies, 14 runs (10 atoms, 540 k-points, spin-polarised): from 49 s (bands at 221 k-points) to 6.5 min (bands at 846 k-points) on 16 vCPUs (Intel Xeon), summing to 38 min.", "BoltzTraP2, band interpolation and Boltzmann transport, 4 runs (10 atoms): from 5 s (12 bands, 93 irreducible k-points) to 15 s (14 bands, 1,513 irreducible k-points) on 4 vCPUs (Intel Xeon), summing to 31 s.", "BoltzTraP2, band interpolation and Boltzmann transport (10 atoms, 14 bands, 4,232 irreducible k-points): 53 s on 32 vCPUs (AMD EPYC).", "Together these used 11 vCPU-hours."]}}